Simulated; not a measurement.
{"formula": "Na6HfO5", "space_group": "I4mm", "property": "Bader charges", "method": {"name": "r²SCAN, with Bader's analysis of the density", "program": "our DFT code", "known_error": "In our tests on over 100 crystals, our DFT code's and VASP's mean charges of an element differed by 0.01 e in the median, and by about 0.3 e at most, in perchlorates, where our DFT code's match a calculation with all the electrons."}, "notes": ["Sites are numbered by element in the order of the structure's list, and are given only where an element's atoms differ by 0.05 e or more.", "A Bader charge is not an oxidation state: in a salt it's usually smaller, and in an alloy it also counts how the atoms share the space.", "Our own script averages the atoms' charges, and gives any maximum of the density on a bond between two like atoms of a non-metal or metalloid to those atoms.", "The values leave out spin–orbit coupling.", "The remaining notes are on the crystal's structure and ground state.", "The gap in r²SCAN is typically 20 to 30% too narrow, by our tests."], "values": {"mean_charges_e": {"Na": 0.84, "Hf": 2.55, "O": -1.52}, "charges_of_unlike_sites_e": {"O1": -1.48, "O2": -1.53}, "mean_basin_volumes_Å3": {"Na": 8.6, "Hf": 11.5, "O": 18.9}}, "structure": {"cell": {"a": 7.625, "c": 5.421}, "sites": [["Na", "4b", 0, 0.5, 0], ["Na", "8c", 0.1989, 0.1989, 0.1044], ["Hf", "2a", 0, 0, 0.6576], ["O", "2a", 0, 0, 0.2946], ["O", "8d", 0.2633, 0, 0.7598]], "relaxed_in": "r²SCAN", "starting_structure": "a calculated one, made by putting other elements into a structure from the Materials Project or the Crystallography Open Database and relaxing it with the learned potential PET-OMat"}, "ground_state": {"method": "r²SCAN", "program": "our DFT code", "energy_above_hull_meV_per_atom": 15, "magnetic_order": "none"}, "run_times": {"this_property": ["Our DFT code, r²SCAN single point with Bader charges (12 atoms, 256 k-points): 29 s on 4 vCPUs (Intel Xeon)."]}}